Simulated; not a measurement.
{"formula": "Na5TlF6", "space_group": "C2/m", "property": "effective masses", "method": {"name": "r²SCAN without spin–orbit coupling or phonons, as the bare bands' conductivity masses, averaged over each edge's carriers at 300 K", "program": "The DFT code and BoltzTraP2 26.3.1"}, "notes": ["A carrier's mass is the harmonic mean over directions.", "The distance to the next band is the least at one k-point, among the states within 0.1 eV of the edge.", "Spin–orbit coupling on its heavy atoms can change the masses markedly.", "Coordinates of k are in the reciprocal axes of the conventional cell.", "The remaining notes are on the crystal's structure and ground state.", "Without spin–orbit coupling, the gap in r²SCAN of a halide of Tl or Pb is typically about 10% too narrow.", "With spin–orbit coupling a gap in r²SCAN is usually too narrow, so it needn't be nearer the real one than the gap without."], "caution": "Some of these results are doubtful; see the notes after them.", "values": {"electron_mass_mₑ": 0.81, "electron_masses_by_direction_mₑ": {"at 13° from c": 0.69, "along b": 0.84, "at 13° from the normal to the bc plane": 0.93}, "electron_density_of_states_mass_mₑ": 0.79, "effective_density_of_conduction_states_at_300_K_per_cm3": 1.8e+19, "conduction_bottom_at": "zone-boundary point k = (0, 0, 0.5)", "distance_to_the_next_conduction_band_eV": 1.56, "hole_mass_mₑ": 7.7, "hole_masses_by_direction_mₑ": {"at 3° from [101]": 5.7, "along b": 7.9, "at 3° from [10−1]": 12}, "hole_density_of_states_mass_mₑ": 8.4, "effective_density_of_valence_states_at_300_K_per_cm3": 6.1e+20, "valence_top_at": "zone-boundary point k = (0, 1, 0.5)", "distance_to_the_next_valence_band_eV": 2.05}, "structure": {"cell": {"a": 5.917, "b": 10.205, "c": 5.879, "beta": 109.97}, "sites": [["Na", "2a", 0, 0, 0], ["Na", "4g", 0, 0.3355, 0], ["Na", "4h", 0, 0.1678, 0.5], ["Tl", "2d", 0, 0.5, 0.5], ["F", "4i", 0.2292, 0, 0.7746], ["F", "8j", 0.2265, 0.1836, 0.2403]], "relaxed_in": "r²SCAN", "starting_structure": "a calculated one from the Alexandria database"}, "ground_state": {"method": "r²SCAN", "program": "dft", "energy_above_hull_meV_per_atom": 63, "magnetic_order": "none"}, "notes_on_the_results": {"on_the_method": {"known_error": "We have no test on bands as narrow as its holes', whose masses depend strongly on the functional, and whose real carriers often hop as small polarons."}}, "run_times": {"this_property": ["r²SCAN single point with band energies (12 atoms, 4×4×4 k-mesh, bands at 94 k-points): 23 s on 4 vCPUs (Intel Xeon).", "r²SCAN single point with band energies, 4 runs (12 atoms, 4×4×4 k-mesh): from 6 s (bands at 159 k-points) to 23 s (bands at 320 k-points) on 16 vCPUs (Intel Xeon), summing to 51 s.", "BoltzTraP2, band interpolation and Boltzmann transport (12 atoms, 2 bands, 516 irreducible k-points): 5 s on 4 vCPUs (AMD EPYC).", "Together these used 15 vCPU-minutes."]}}